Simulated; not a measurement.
{"formula": "Sr2EuV2O8", "space_group": "R-3m", "property": "Mössbauer parameters", "of": {"nucleus": "151Eu"}, "method": {"name": "r²SCAN", "program": "dft", "known_error": "In our tests its isomer shifts missed 26 measured ones by 1.3 mm/s on average, of a range of 14."}, "notes": ["The parameters are for atoms at rest. Velocities are for the γ ray of 21.54 keV. The coupling is eQVzz, for the ground level's tabulated quadrupole moment Q of +903 mb (Stone, IAEA, INDC(NDS)-0833, 2021).", "The isomer shift is against EuF₃, from the density at the nucleus by a straight line that is fitted to the measured shifts of 26 sites. It spreads the shifts of Eu(II) about half as widely again as they are measured. For Eu(III) it has held only in oxides and a fluoride. Beside Cl and Br, r²SCAN left that ion partly divalent, and its shift 4 mm/s too low. We haven't compared this nucleus's calculated couplings with measured ones.", "Spin–orbit coupling is left out, which can move the gradients at and beside Eu. In our tests it moved some heavy elements' by next to nothing, and Bi's in Bi₂Se₃ by over half.", "The gradients are those of the magnetic state, whose order, uneven filling of the orbitals or slight distortion can give a site a gradient or an asymmetry that the structure's symmetry forbids.", "The remaining notes are on the crystal's structure and ground state.", "r²SCAN can make the volume of a compound of divalent Eu 5% too small.", "r²SCAN puts europium's filled 4f states too high, so the real gap may be much wider than r²SCAN's.", "r²SCAN can choose the wrong magnetic order, or give one to a crystal that really has none."], "caution": "The crystal's structure or ground state is in some doubt; see the notes after the results.", "structure": {"cell": {"a": 5.6, "c": 20.042}, "sites": [["Sr", "6c", 0, 0, 0.2013], ["Eu", "3a", 0, 0, 0], ["V", "6c", 0, 0, 0.4052], ["O", "6c", 0, 0, 0.3206], ["O", "18h", 0.1665, 0.8335, 0.1005]], "relaxed_in": "r²SCAN", "starting_structure": "a calculated one from the Open Quantum Materials Database"}, "values": {"sites": {"Eu": {"isomer_shift_mm_per_s": -13.1, "quadrupole_coupling_mm_per_s": -32.05, "Vzz_1e21_V_per_m2": -25.5, "asymmetry": 0, "Vzz_axis": "along c"}}}, "ground_state": {"method": "r²SCAN", "program": "dft", "energy_above_hull_meV_per_atom": 16, "magnetic_order": "ferromagnetic", "kind_of_order_is_decided_in_this_method": false}, "notes_on_the_results": {"notes": ["No hyperfine field is given, since in our tests at Eu and Gd its contact part was 3 to 8 times the whole measured field.", "The remaining notes are on the crystal's structure and ground state.", "The magnetic order is undecided, since the lowest states are too close to rank with confidence.", "The gap depends on the order: in r²SCAN and on the same k-points, another state, with opposed spins and no net moment, has a gap that is 0.05 eV wider."]}, "run_times": {"this_property": ["r²SCAN single point with electric field gradients (13 atoms, 242 k-points, spin-polarised): 1.8 min on 4 vCPUs (Intel Xeon)."]}}